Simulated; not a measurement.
{"material": "amorphous SiO₂/largely crystalline HfO₂ with an oxide layer of 50% Bi and 50% Ca", "family": "dipole layers between amorphous silica and largely crystalline hafnia", "design": {"dopant": "Ca", "codopant": "Bi", "share": 50}, "added_cations_1e14_per_cm2": {"Bi": 3.63, "Ca": 3.63}, "method": "Learned potentials made this structure. NEP89 quenched the two films, and PET-MAD relaxed them, and then, with every mass set to 25 u, melted the middle of the stack at 5000 K, held it at 3200 K for 4.5 ps, cooled it to 1400 K in 9 ps and then to 100 K, and relaxed it. r²SCAN at 500 eV (PAW, Γ point, dipole correction) then relaxed it for up to 12 steps, towards 0.12 eV/Å. Atoms tagged 0 stayed where the potentials put them, and those tagged 2 moved as one body. The undoped stacks' and crystalline oxides' values were calculated beforehand in the DFT code, with the same PAW files. A threshold shift is the vacuum step of a blank, which is the same stack with a layer of HfO₂, less this stack's.", "check_against_measurements": "This method missed its check: for six elements, differences between mean shifts were 0.32 V off, where 0.25 was allowed and predicting no change gives 0.44. That supports a large change's direction, and not its size. The other quantities are unchecked. No measured shift was compared for Bi. No measured shift was compared for Ca.", "limits": "There is no silicon channel, gate metal or fixed charge, and the layer was put at the interface by hand. The potentials have no explicit long-range electrostatics. PET-MAD's energies favour large dipoles more than r²SCAN's do, so it probably exaggerates differences between layers. The slab's free faces can set its gap. The melt's height is fixed by an assumed volume for each oxide, which the added thickness mostly repeats.", "note": "This is one small glass. Its step scatters from glass to glass by 0.6 to 1.2 V, depending on the layer, so only the mean of many is a prediction. A state's shares are as the DFT code divides it among the atoms, and another division would give other shares.", "zero_of_the_shifts": "The blank only adds HfO₂ to HfO₂, which should shift nothing, yet its vacuum step lies 0.26 ± 0.05 V from that of the stack with no layer, for an unknown cause. So the zero of these shifts is unsure by about that much, and those from the blank were mostly more negative than the measured ones.", "threshold_shift_of_all_cells_V": {"mean": -0.897, "standard_error": 0.081, "cells": 127, "mean_from_the_stack_with_no_layer": -0.626}, "r2SCAN": {"vacuum_step_hafnia_less_silica_eV": 0.168, "slab_gap_eV": 3.192, "highest_filled_state_shares": {"O": 0.95, "Si": 0.0, "Hf": 0.04, "Ca": 0.0, "Bi": 0.01}, "lowest_empty_state_shares": {"O": 0.47, "Si": 0.04, "Hf": 0.01, "Ca": 0.01, "Bi": 0.47}, "threshold_shift_V": -1.533, "largest_force_left_eV_per_angstrom": 0.097, "dopants": {"Bi": {"effective_coordination_number": 3.27, "oxygen_bond_angstrom": 2.154, "share_of_its_oxygens_on_Si": 0.33, "share_of_its_oxygens_on_Hf": 0.58}, "Ca": {"effective_coordination_number": 4.56, "oxygen_bond_angstrom": 2.332, "share_of_its_oxygens_on_Si": 0.17, "share_of_its_oxygens_on_Hf": 0.78}}, "Si_O_Si_bridges": 45, "oxygens_on_one_Si": 6, "O_O_bonds": 0}, "structure_from_the_learned_potentials": {"cell_angstrom": [10.5, 10.5, 29.0], "elements": "O O O O O Si Si O Si Si Si Si O O O O O O Si O O O Si O Si Si O Si Si O O O O O O Si O O O O Si O O O O Si Si Si O O O Si Si Si O O O O O O O Si O O O Si O O Si Si O O Hf O O O Hf Hf O O O O Hf O O Hf O O Hf O Hf O O O Hf O O O O O Hf Hf O O O O O O O Hf O O O O O O O Hf Hf Hf Hf O O O O O Hf O O Hf Hf O O Hf Hf O O Hf Hf O Hf Hf O O Ca Ca O O O O Ca Bi Ca O O O Bi O Bi Bi O O", "tags": "000111011101001011000011101100111010001100010100101011000010011110001111122112112121112111222211122221122222211211121122211122222212112112111221111111111111111111", "positions_angstrom": [[0.65, 7.372, 8.586], [7.923, 1.244, 8.814], [8.606, 9.774, 5.801], [1.44, 6.638, 18.206], [2.97, 8.476, 11.931], [7.733, 6.906, 9.988], [7.054, 9.508, 6.244], [6.567, 7.69, 10.796], [7.888, 2.848, 9.144], [5.241, 2.34, 10.477], [3.577, 5.791, 7.176], [2.768, 9.967, 12.503], [9.646, 9.429, 8.109], [1.666, 3.479, 5.249], [9.045, 7.859, 10.112], [0.365, 2.667, 7.347], [1.147, 2.282, 12.988], [3.551, 5.918, 11.167], [6.63, 6.561, 6.979], [2.725, 1.775, 6.871], [2.504, 6.864, 6.577], [7.392, 6.573, 8.424], [0.482, 0.977, 13.799], [2.532, 0.4, 11.201], [6.423, 8.14, 12.372], [6.426, 0.661, 8.552], [5.41, 0.828, 9.815], [8.584, 4.254, 11.588], [10.016, 9.482, 6.541], [9.395, 3.806, 5.477], [8.867, 3.25, 10.324], [8.158, 5.629, 10.852], [3.991, 0.022, 13.407], [0.58, 0.2, 6.358], [6.043, 1.016, 14.465], [1.262, 1.297, 7.361], [8.175, 3.65, 7.79], [7.003, 2.709, 5.55], [6.447, 3.199, 9.822], [4.018, 3.381, 10.187], [0.353, 3.848, 6.201], [1.536, 0.612, 8.789], [5.041, 6.431, 7.268], [5.341, 1.897, 12.059], [3.737, 4.37, 6.431], [3.527, 7.004, 12.41], [5.783, 1.675, 5.86], [3.136, 2.977, 5.866], [7.757, 7.851, 13.264], [4.432, 2.27, 5.132], [5.567, 4.032, 14.89], [7.929, 3.869, 6.203], [3.062, 4.731, 10.134], [1.175, 0.468, 10.318], [6.676, 9.743, 7.817], [6.801, 7.912, 6.074], [5.627, 1.62, 7.494], [6.175, 0.134, 5.418], [1.501, 10.153, 13.501], [0.434, 5.36, 6.818], [0.163, 8.031, 6.124], [10.244, 8.527, 9.292], [0.431, 9.506, 10.421], [7.548, 3.921, 12.738], [2.521, 6.559, 13.577], [0.928, 6.899, 7.03], [2.892, 5.455, 8.608], [7.207, 5.324, 6.092], [5.498, 0.564, 13.016], [0.706, 3.103, 11.625], [1.706, 4.064, 10.766], [8.466, 1.374, 18.104], [1.715, 6.5, 15.465], [1.553, 0.196, 21.855], [10.297, 8.301, 23.865], [6.972, 4.094, 19.727], [6.723, 7.855, 18.319], [3.3, 1.612, 22.338], [10.471, 7.816, 14.937], [10.304, 1.292, 20.243], [6.802, 0.243, 23.809], [9.586, 0.226, 13.356], [10.298, 6.861, 22.341], [6.778, 6.624, 20.14], [1.642, 1.295, 18.158], [8.535, 5.369, 19.787], [5.049, 7.976, 22.051], [10.298, 9.303, 20.162], [1.526, 0.091, 19.754], [0.082, 5.302, 15.998], [5.05, 9.449, 23.44], [8.56, 5.447, 21.855], [3.299, 0.243, 23.811], [8.546, 7.973, 22.053], [3.31, 2.575, 18.374], [3.369, 1.374, 20.134], [5.031, 3.821, 18.124], [6.796, 8.302, 23.868], [5.049, 2.727, 22.048], [6.801, 5.492, 23.81], [5.05, 4.198, 23.438], [1.586, 5.193, 19.657], [0.418, 1.442, 15.302], [10.302, 5.492, 23.815], [3.3, 5.494, 23.813], [3.3, 8.303, 23.866], [8.56, 0.196, 21.855], [1.552, 5.446, 21.856], [10.302, 0.241, 23.813], [10.306, 7.944, 18.749], [1.875, 3.977, 17.992], [8.55, 2.724, 22.053], [3.219, 6.598, 20.127], [3.103, 7.637, 16.331], [8.619, 6.652, 18.22], [1.549, 7.974, 22.054], [4.962, 9.124, 17.992], [3.202, 7.903, 18.425], [3.298, 6.863, 22.34], [6.797, 6.863, 22.341], [1.55, 9.448, 23.44], [6.211, 9.774, 12.346], [10.108, 4.281, 19.159], [3.298, 4.06, 19.974], [5.054, 0.2, 21.855], [10.301, 3.051, 23.862], [8.55, 9.447, 23.44], [6.798, 3.053, 23.864], [1.552, 2.724, 22.051], [1.552, 4.197, 23.44], [8.599, 0.118, 19.706], [3.302, 3.052, 23.864], [1.357, 9.166, 18.111], [5.025, 5.151, 19.708], [6.799, 1.614, 22.339], [10.315, 6.55, 20.277], [8.87, 9.206, 18.005], [8.553, 4.198, 23.439], [5.087, 10.448, 19.702], [6.816, 1.394, 20.193], [6.82, 2.608, 18.359], [10.301, 1.611, 22.338], [5.051, 5.448, 21.854], [5.219, 1.248, 18.12], [10.39, 0.198, 16.973], [8.66, 6.586, 15.821], [3.542, 2.063, 16.288], [4.965, 6.592, 18.282], [6.853, 9.385, 19.731], [3.279, 9.36, 19.864], [4.637, 0.075, 16.206], [10.467, 3.497, 17.147], [5.004, 6.002, 16.081], [0.337, 1.775, 10.726], [6.726, 7.436, 16.388], [5.078, 7.332, 12.916], [9.846, 8.585, 13.051], [2.966, 4.941, 15.648], [3.577, 3.256, 14.623], [7.329, 2.934, 14.706], [10.108, 4.171, 12.186], [7.709, 3.684, 16.809]]}, "structure_after_r2SCAN": {"cell_angstrom": [10.5, 10.5, 29.0], "elements": "O O O O O Si Si O Si Si Si Si O O O O O O Si O O O Si O Si Si O Si Si O O O O O O Si O O O O Si O O O O Si Si Si O O O Si Si Si O O O O O O O Si O O O Si O O Si Si O O Hf O O O Hf Hf O O O O Hf O O Hf O O Hf O Hf O O O Hf O O O O O Hf Hf O O O O O O O Hf O O O O O O O Hf Hf Hf Hf O O O O O Hf O O Hf Hf O O Hf Hf O O Hf Hf O Hf Hf O O Ca Ca O O O O Ca Bi Ca O O O Bi O Bi Bi O O", "tags": "000111011101001011000011101100111010001100010100101011000010011110001111122112112121112111222211122221122222211211121122211122222212112112111221111111111111111111", "positions_angstrom": [[0.65, 7.372, 8.586], [7.923, 1.244, 8.814], [8.606, 9.774, 5.801], [1.508, 6.636, 17.729], [3.118, 8.492, 11.777], [7.774, 6.899, 9.972], [7.054, 9.508, 6.244], [6.538, 7.489, 10.82], [7.891, 2.847, 9.152], [5.265, 2.33, 10.475], [3.577, 5.791, 7.176], [2.845, 9.947, 12.402], [9.646, 9.429, 8.109], [1.666, 3.479, 5.249], [8.973, 7.985, 10.093], [0.365, 2.667, 7.347], [1.285, 2.216, 12.856], [3.545, 5.884, 11.162], [6.63, 6.561, 6.979], [2.725, 1.775, 6.871], [2.504, 6.864, 6.577], [7.392, 6.573, 8.424], [0.566, 0.938, 13.663], [2.581, 0.414, 11.13], [6.432, 8.028, 12.371], [6.426, 0.661, 8.552], [5.399, 0.822, 9.797], [8.689, 4.32, 11.564], [10.016, 9.482, 6.541], [9.395, 3.806, 5.477], [8.828, 3.193, 10.38], [8.449, 5.644, 10.681], [4.05, 0.022, 13.31], [0.58, 0.2, 6.358], [6.159, 0.877, 14.39], [1.262, 1.297, 7.361], [8.175, 3.65, 7.79], [7.003, 2.709, 5.55], [6.43, 3.206, 9.769], [4.033, 3.369, 10.24], [0.353, 3.848, 6.201], [1.536, 0.612, 8.789], [5.041, 6.431, 7.268], [5.488, 1.862, 12.035], [3.737, 4.37, 6.431], [3.508, 7.012, 12.369], [5.783, 1.675, 5.86], [3.136, 2.977, 5.866], [7.792, 7.752, 13.21], [4.432, 2.27, 5.132], [5.602, 4.043, 14.665], [7.929, 3.869, 6.203], [3.071, 4.715, 10.124], [1.191, 0.442, 10.309], [6.676, 9.743, 7.817], [6.801, 7.912, 6.074], [5.627, 1.62, 7.494], [6.175, 0.134, 5.418], [1.563, 10.093, 13.389], [0.434, 5.36, 6.818], [0.163, 8.031, 6.124], [10.242, 8.533, 9.295], [0.488, 9.466, 10.412], [7.637, 4.26, 12.743], [2.387, 6.684, 13.451], [0.928, 6.899, 7.03], [2.892, 5.455, 8.608], [7.207, 5.324, 6.092], [5.592, 0.481, 12.953], [0.749, 3.051, 11.55], [1.687, 4.023, 10.64], [8.49, 1.366, 17.736], [1.719, 6.523, 15.449], [1.624, 0.253, 21.504], [10.368, 8.358, 23.514], [7.063, 4.134, 19.372], [6.857, 7.921, 18.008], [3.371, 1.67, 21.988], [10.44, 7.861, 14.964], [10.352, 1.336, 19.881], [6.872, 0.3, 23.459], [9.661, 0.207, 13.23], [10.369, 6.918, 21.991], [6.873, 6.666, 19.787], [1.695, 1.326, 17.826], [8.624, 5.386, 19.46], [5.119, 8.033, 21.701], [10.343, 9.346, 19.776], [1.572, 0.126, 19.41], [0.133, 5.198, 15.711], [5.12, 9.506, 23.089], [8.631, 5.504, 21.505], [3.37, 0.301, 23.461], [8.617, 8.03, 21.703], [3.374, 2.611, 18.065], [3.435, 1.424, 19.8], [5.109, 3.818, 17.828], [6.866, 8.359, 23.517], [5.12, 2.784, 21.697], [6.872, 5.549, 23.46], [5.12, 4.256, 23.088], [1.669, 5.232, 19.31], [0.494, 1.46, 15.137], [10.373, 5.55, 23.464], [3.37, 5.551, 23.462], [3.371, 8.36, 23.515], [8.631, 0.253, 21.505], [1.622, 5.503, 21.505], [10.372, 0.298, 23.462], [10.359, 7.96, 18.376], [1.937, 3.997, 17.667], [8.621, 2.782, 21.702], [3.252, 6.652, 19.757], [3.23, 7.77, 16.031], [8.713, 6.623, 17.867], [1.62, 8.031, 21.704], [5.064, 9.145, 17.707], [3.316, 7.955, 18.098], [3.369, 6.921, 21.99], [6.868, 6.92, 21.991], [1.621, 9.506, 23.09], [6.229, 9.662, 12.255], [10.2, 4.285, 18.901], [3.371, 4.119, 19.645], [5.125, 0.257, 21.504], [10.372, 3.109, 23.512], [8.621, 9.505, 23.09], [6.869, 3.11, 23.514], [1.623, 2.781, 21.701], [1.623, 4.255, 23.09], [8.643, 0.145, 19.387], [3.373, 3.109, 23.514], [1.409, 9.182, 17.779], [5.113, 5.194, 19.354], [6.87, 1.672, 21.989], [10.42, 6.614, 19.905], [8.817, 9.172, 17.735], [8.624, 4.255, 23.089], [5.143, 10.486, 19.382], [6.877, 1.462, 19.842], [6.858, 2.617, 18.053], [10.372, 1.668, 21.988], [5.122, 5.506, 21.503], [5.269, 1.266, 17.784], [10.353, 0.138, 16.676], [8.64, 6.358, 15.553], [3.578, 2.105, 15.974], [5.042, 6.61, 17.93], [6.901, 9.433, 19.468], [3.338, 9.416, 19.523], [4.584, 0.044, 15.93], [10.533, 3.415, 16.91], [5.065, 6.201, 15.668], [0.304, 1.727, 10.682], [6.833, 7.492, 16.086], [5.066, 7.259, 12.96], [9.882, 8.536, 13.052], [3.066, 5.047, 15.424], [3.609, 3.355, 14.372], [7.359, 2.951, 14.508], [10.186, 4.105, 12.175], [7.789, 3.771, 16.481]]}, "run_times": ["melt and quench of 2 cells with the learned potential PET-MAD, 64 runs (162 atoms): 3,067 to 6,773 s each on 4 vCPUs (AMD EPYC, Intel Xeon).", "r²SCAN relaxation, 128 runs (162 atoms): 112 to 903 s each on 16 vCPUs (AMD EPYC, Intel Xeon).", "HSE06 single point, 4 runs (162 atoms): 463 to 796 s each on 16 vCPUs (AMD EPYC)."]}